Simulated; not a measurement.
{"formula": "YNiIr2B", "space_group": "P4/mmm", "property": "Bader charges", "method": {"name": "r²SCAN, with Bader's analysis of the density", "program": "our DFT code", "known_error": "In our tests on over 100 crystals, our DFT code's and VASP's mean charges of an element differed by 0.01 e in the median, and by about 0.3 e at most, in perchlorates, where our DFT code's match a calculation with all the electrons."}, "notes": ["A Bader charge is not an oxidation state: in a salt it's usually smaller, and in an alloy it also counts how the atoms share the space.", "Our own script averages the atoms' charges, and gives any maximum of the density on a bond between two like atoms of a non-metal or metalloid to those atoms.", "Electrons between the atoms, as in an electride, count as an atom's unless the density has a maximum there.", "The values leave out spin–orbit coupling."], "values": {"mean_charges_e": {"Y": 1.78, "Ni": -0.01, "Ir": -0.83, "B": -0.12}, "mean_basin_volumes_Å3": {"Y": 12.8, "Ni": 12.4, "Ir": 19.5, "B": 6.5}}, "structure": {"cell": {"a": 4.177, "c": 4.06}, "sites": [["Y", "1a", 0, 0, 0], ["Ni", "1c", 0.5, 0.5, 0], ["Ir", "2e", 0, 0.5, 0.5], ["B", "1d", 0.5, 0.5, 0.5]], "relaxed_in": "r²SCAN", "starting_structure": "a calculated one from the Alexandria database"}, "ground_state": {"method": "r²SCAN", "program": "our DFT code", "energy_above_hull_meV_per_atom": 51, "magnetic_order": "none"}, "run_times": {"this_property": ["Our DFT code, r²SCAN single point with Bader charges (5 atoms, 1,152 k-points): 19 s on 4 vCPUs (AMD EPYC)."]}}